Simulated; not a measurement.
{"formula": "K2Ca2WO6", "space_group": "C2/m", "property": "spin–orbit splittings at the band edges", "method": {"name": "r²SCAN with spin–orbit coupling", "program": "dft", "known_error": "In our tests on 11 semiconductors with no atom heavier than tellurium, r²SCAN's split-off energies were typically 5% under the measured ones (in Carrier and Wei, arXiv:cond-mat/0403409), while its gaps are usually too narrow, and its spin splittings have had only one test against measurement (Sakano et al., arXiv:1205.3005)."}, "notes": ["The bands, and so the gap, were made self-consistent with spin–orbit coupling, with no atom moved.", "The crystal has an inversion, which with time reversal keeps every level twofold, so no band's spins are split.", "Coordinates of k are in the reciprocal axes of the conventional cell.", "The remaining notes are on the crystal's structure and ground state.", "In a wide-gap oxide of Ti, V, Nb, Ta, Mo or W, the gap in r²SCAN is typically 0 to 15% below the measured edge of absorption, by our tests."], "values": {"r²SCAN_gap_without_the_coupling_eV": 3.87, "r²SCAN_gap_with_the_coupling_eV": 3.8, "valence_top_at": "zone-boundary point k = (0, 1, 0)", "conduction_bottom_at": "zone-boundary point k = (0, 1, 0)", "valence_spin_splitting_meV": 0, "valence_spin_splitting_coefficient_α_eV_Å": 0, "conduction_spin_splitting_meV": 0, "conduction_spin_splitting_coefficient_α_eV_Å": 0}, "structure": {"cell": {"a": 5.806, "b": 9.774, "c": 6.471, "beta": 107.36}, "sites": [["K", "4g", 0, 0.1712, 0], ["Ca", "4h", 0, 0.3365, 0.5], ["W", "2c", 0, 0, 0.5], ["O", "4i", 0.2172, 0, 0.3236], ["O", "8j", 0.197, 0.1436, 0.6742]], "relaxed_in": "r²SCAN", "starting_structure": "a calculated one from the Alexandria database"}, "ground_state": {"method": "r²SCAN", "program": "dft", "energy_above_hull_meV_per_atom": 49, "magnetic_order": "none"}, "notes_on_the_results": {"notes": ["Without the coupling, neither edge is a threefold level that lies clear of the other bands, so no split-off energy is given."]}, "run_times": {"this_property": ["r²SCAN+SOC single point with band energies (11 atoms, 63 k-points, with a search for the band edges over many further k-points): 15 s on 16 vCPUs (Intel Xeon)."]}}